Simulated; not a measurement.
{"formula": "SnO", "space_group": "P4/nmm", "property": "relaxed structure and ground state", "method": {"name": "revPBE", "program": "dft", "in_general": "The crystal is relaxed with density functional theory in a plane-wave PAW code, using revPBE, a GGA functional, with spin. DFT starts from a learned potential's guess (PET-MAD or PET-OMat) where that lies near the starting structure, and from the starting structure too where the guess goes far. A few collinear magnetic orders are tried wherever a moment survives, and the relaxation keeps the starting symmetry unless such an order lowers it. All this is at 0 K, for perfectly ordered crystals, without zero-point energy, spin–orbit coupling, a Hubbard U or long-range dispersion forces."}, "values": {"volume_Å3_per_atom": 20.48, "density_g_per_cm3": 5.46, "formation_energy_eV_per_atom": -1.142, "band_gap_eV": 1.0, "least_direct_gap_eV": 1.83, "magnetic_order": "none"}, "structure": {"origin_choice": 2, "cell": {"a": 3.899, "c": 5.391}, "sites": [["Sn", "2c", 0.25, 0.25, 0.2158], ["O", "2a", 0.75, 0.25, 0]], "relaxed_in": "revPBE", "starting_structure": "a measured one from the Crystallography Open Database", "before_relaxation": {"space_group": "P4/nmm", "origin_choice": 2, "cell": {"a": 3.799, "c": 4.841}, "sites": [["Sn", "2c", 0.25, 0.25, 0.2369], ["O", "2a", 0.75, 0.25, 0]]}}, "measured": ["Measured at an unlisted temperature: a = 3.799 Å and c = 4.841 Å (Izumi, Journal of Solid State Chemistry, 1981; COD 1100021). The relaxed volume is 17.3% larger. In the measured cell, the relaxed fractional coordinates put every atom within 0.11 Å of its measured place."], "notes_on_the_results": {"notes": ["Relaxed SnO: space group P4/nmm, 4 atoms in the primitive cell, 20.48 Å³ per atom, 5.46 g/cm³", "Neighbours: Sn has 4 O at 2.27 Å [SnO₄, all to one side, with angles of 75 and 118°]. O has 4 Sn at 2.27 Å. The shortest Sn–Sn distance is 3.61 Å.", "The strongest bonds, judged by their lengths, form layers, and the shortest contact between those is Sn–Sn at 4.12 Å.", "Formation energy: −1.142 eV per atom, from grey Sn (space group Fd-3m) and O₂ molecules.", "Magnetism: no moments survive from a start with parallel spins.", "Band gap (revPBE): 1.00 eV, indirect, from Γ to M. The least direct gap is 1.83 eV, at Γ."]}, "run_times": {"this_calculation": ["revPBE single point (4 atoms, 108 k-points, spin-polarised): 4 s on 4 vCPUs (AMD EPYC).", "revPBE relaxation, 2 runs (4 atoms): 5 s (490 k-points, 2 steps) and 7 s (256 k-points, 9 steps) on 4 vCPUs (AMD EPYC).", "revPBE single point with band energies, 2 runs (4 atoms, 96 k-points): 3 s (bands at 6 k-points) and 6 s (bands at 89 k-points) on 4 vCPUs (AMD EPYC).", "Together these used 1.7 vCPU-minutes."]}}